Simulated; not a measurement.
{"formula": "WMoRh2", "space_group": "Pmm2", "property": "electric field gradients and quadrupole couplings", "method": {"name": "r²SCAN", "program": "dft", "known_error": "In our tests on 74 crystals, 83 quadrupole couplings of various elements lay typically 10% from the measured ones, and within 25% four times in five, though small ones can be far off."}, "notes": ["The gradients are for atoms at rest. Vzz is the tensor's principal value of largest size. A coupling is the size of eQVzz/h, for the isotope's tabulated quadrupole moment Q (Stone, IAEA, INDC(NDS)-0833, 2021). A site's number counts its element's sites in the structure's order.", "Spin–orbit coupling is left out, which can move the gradients at and beside W. In our tests it moved some heavy elements' by next to nothing, and Bi's in Bi₂Se₃ by over half.", "We haven't compared a gradient at W with measurement, so the known error doesn't cover it."], "caution": "Some of these results are doubtful; see the notes after them.", "values": {"sites": {"W": {"Vzz_1e21_V_per_m2": -9.79, "asymmetry": 0.68}, "Mo": {"Vzz_1e21_V_per_m2": -6.43, "asymmetry": 0.24, "Vzz_axis": "along b", "isotope": "95Mo", "quadrupole_coupling_size_MHz": 3.42, "highest_NQR_line_MHz": 1.01}, "Rh1": {"Vzz_1e21_V_per_m2": 2.18, "asymmetry": 0.07}, "Rh2": {"Vzz_1e21_V_per_m2": -2.82, "asymmetry": 0.59}}}, "structure": {"cell": {"a": 2.739, "b": 4.417, "c": 4.809}, "sites": [["W", "1a", 0, 0, 0], ["Mo", "1b", 0, 0.5, 0.3437], ["Rh", "1c", 0.5, 0, 0.4967], ["Rh", "1d", 0.5, 0.5, 0.8449]], "relaxed_in": "r²SCAN", "starting_structure": "a calculated one from the Open Quantum Materials Database"}, "ground_state": {"method": "r²SCAN", "program": "dft", "energy_above_hull_meV_per_atom": 28, "magnetic_order": "none"}, "notes_on_the_results": {"notes": ["By Löwdin's projections, Mo's d orbitals hold 5.26 electrons, and dxy + dx²−y² − (dxz + dyz)/2 − dz² is −0.07, with z along the axis of Vzz. These counts move charge from anions to cations, so they compare only between sites with like neighbours, and to about 0.03 electron. A positive imbalance makes Vzz more positive, but uneven p orbitals, which aren't counted, often outweigh it.", "At W, Rh1 and Rh2, a coarser mesh of k-points may change the gradient by up to a quarter, or by 0.04 × 10²¹ V/m² where it is small."]}, "run_times": {"this_property": ["r²SCAN single point with electric field gradients, 2 runs (4 atoms): 17 s (6,552 k-points) and 49 s (16,704 k-points) on 16 vCPUs (AMD EPYC).", "r²SCAN single point (4 atoms, 3,520 k-points): 45 s on 4 vCPUs (AMD EPYC).", "Together these used 21 vCPU-minutes."]}}